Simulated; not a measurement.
{"film": "amorphous InGaZnO₄ of low density (5.24 g/cm³)", "defect": "one added H", "method": "Plane-wave PAW DFT in VASP 6.6.1, with the potentials In_d, Ga_d_GW, Zn, O and H, at 450 eV, in a periodic amorphous cell of about 72 metal atoms, made self-consistent at the one k-point (¼, ¼, ¼). Each run begins with a rough one in PBEsol, which in a charged cell gives a BRMIX warning, as it starts from neutral atoms. Every run is a single point at a structure that r²SCAN relaxed in our DFT code, in a cell that a learned potential had quenched. A defect's structure is a minimum from a search about one site. It needn't be the lowest there, nor its charge the stable one. The cell has one defect for about 100 O, and a uniform background cancels any charge. Its O are matched to the perfect film's by the least movement, which also names any vacant site, and a distance from the defect is from the nearest of that site and its H. r²SCAN and LAK are meta-GGAs, and HSE06 is a screened hybrid. A quadrupole coupling, as NMR sees it, is C_Q = eQV_zz/h, where V_zz is the largest principal value in size of the electric field gradient at the nucleus, with the atoms at rest and no spin. η is that tensor's asymmetry, from 0 to 1, and near 1 the sign of C_Q means little. Q is 2.85783 for ²H, −25.58 for ¹⁷O, 772 for ¹¹⁵In, 107 for ⁷¹Ga and 122 for ⁶⁷Zn, in mb (Pyykkö, Mol. Phys. 116, 1328, 2018), the last good to 8%. The cores are frozen, so their polarisation is left out. The atoms described are any H, any hydroxyl's O, the nearest metal to any H on metal and, where electrons are trapped, the nearby metal or pair of metals whose spheres gain most s electrons in r²SCAN. Beside an H, those must also match the metals that hold the electrons in our DFT code. If that leaves no O or no metal, the most changed one is added, which is that within 4 Å whose 1s level the defect moves most, up or down. In, Ga and Zn count as bonded to O within 2.65, 2.35 and 2.5 Å, and to H within 2.45, 2.2 and 2.25, and H to O within 1.3.", "film's_making": "The film is modelled by 8 cubic, periodic and stoichiometric cells of 168 atoms, with no surface and no hydrogen of their own. A learned potential cooled each from a melt, at 10 K/ps from 1,900 to 700 K, in a swollen box that it then released, which left it less dense, with wider voids. r²SCAN relaxed the cells to zero pressure, though a cube keeps a shear stress of about 1 GPa, and aged them: it put a vacancy (neutral, and +2) or a proton at each O, or a hydride beside each metal atom, relaxed, undid that and relaxed again, and kept any form that was over 0.04 eV lower with no O–O or metal–metal bond. A wider search can still find lower ones. A sputtered or ALD film isn't made so, and its structure may differ.", "known_errors": "Against PySCF's r²SCAN with all electrons in 11 small molecules, the gradients at In, Ga and Zn were on average 10 to 12% too small with the usual potentials, and 2 to 4% with semicore ones, which free the next s and p shells. With either they were about 4% too small at O, and 3% too large at H. In four cells of amorphous InGaZnO₄, semicore potentials raised In's by 10%, Ga's by 9% and Zn's by 4%. No value here is corrected for that. In five defects' cells with the usual potentials, a cutoff of 600 eV or four k-points moved an element's in r²SCAN by under 1% on average. No larger cell was tried, and no second code has repeated a film.", "lab_check": "Against seven measured couplings of Zn, Ga and O in crystalline oxides and hydroxides, r²SCAN's median miss was 20%, which misses our bar of 15%, LAK's 20% and HSE06's 18%. r²SCAN's were 20 to 26% too small at three Ga, 43% at the one Zn, and up to 17% too large at three O. With semicore potentials, which we tried afterwards, its median miss was 18%. We found none at In or H, or in a film.", "series": "Quadrupole couplings: added H atoms in amorphous InGaZnO₄ of low density (5.24 g/cm³)", "cell": {"name": "cell 3, site 156", "atoms_with_no_defect": "In24 Ga24 Zn24 O96", "side_Å": 13.47, "film's_density_g/cm³": 5.24}, "charge": "+1", "hydrogen_is": "a hydroxyl", "atoms_within_4_Å_of_the_defect_or_described_below,_by_their_numbers_in_this_cell,_xyz_in_Å": "H 168: 0.00 0.00 0.00; O 73: -0.20 -0.91 0.24; Ga 31: 0.58 -1.37 1.89; O 90: -1.51 0.32 -1.93; In 10: -1.46 -1.63 -1.34; O 92: 2.34 -0.95 1.57; O 156: -0.35 -0.36 3.07; O 149: -1.33 2.83 -0.22; Zn 60: -2.55 1.64 -1.04; Zn 56: 2.98 -1.70 -0.13; O 122: 0.13 -2.93 -1.91; O 120: -2.50 1.52 1.97; O 154: 2.93 -1.31 -1.99; O 127: 0.16 -3.16 2.13; Ga 27: -2.12 0.20 3.18; O 167: -3.15 -2.25 -0.25; Ga 42: -1.33 1.00 -3.62", "about_this_form": ["This form is a minimum in r²SCAN, but not in HSE06. Relaxing it in HSE06 in our DFT code led to another structure, with a move of 0.6 Å. All values here, HSE06's included, are at r²SCAN's structure."], "nuclei": [{"nucleus": "²H of atom 168", "is": "a hydroxyl's H", "neighbours_(and_how_many_O_each_metal_has)": "nearest O at 0.966 and 2.47 Å; its O has Ga at 1.88 Å (4 O), In at 2.15 Å (5 O)", "C_Q_MHz": {"r²SCAN": 0.298, "LAK": 0.299, "HSE06": 0.299}, "η": {"r²SCAN": 0.09, "LAK": 0.09, "HSE06": 0.08}}, {"nucleus": "¹⁷O of atom 73", "is": "a hydroxyl's O", "neighbours_(and_how_many_O_each_metal_has)": "Ga at 1.88 Å (4 O), In at 2.15 Å (5 O); H at 0.966 Å", "from_the_defect_Å": 0.97, "in_the_perfect_film": "Ga at 1.83 Å (4 O), In at 2.08 Å (5 O), Zn at 2.18 Å (4 O), In at 2.36 Å (6 O)", "moved_from_there_Å": 0.93, "in_the_perfect_film_in_r²SCAN": {"C_Q_MHz": -2.52, "η": 0.56}, "C_Q_MHz": {"r²SCAN": 7.49, "LAK": -7.32, "HSE06": 7.66}, "η": {"r²SCAN": 0.9, "LAK": 0.97, "HSE06": 0.86}}, {"nucleus": "⁷¹Ga of atom 31", "is": "the most changed metal within 4 Å", "neighbours": "O at 1.80, 1.84, 1.86 and 1.88 Å; nearest metal Zn at 3.15 Å", "from_the_defect_Å": 2.41, "in_the_perfect_film": "O at 1.80, 1.83, 1.87 and 1.87 Å; nearest metal Zn at 2.84 Å", "moved_from_there_Å": 0.12, "in_the_perfect_film_in_r²SCAN": {"C_Q_MHz": -15.4, "η": 0.89}, "C_Q_MHz": {"r²SCAN": 15.3, "LAK": 15.4, "HSE06": 15.9}, "η": {"r²SCAN": 0.62, "LAK": 0.62, "HSE06": 0.63}}], "other_atoms_within_4_Å": {"columns": "the atom (and its neighbours), its distance from the defect in Å, C_Q in MHz in the perfect film in r²SCAN, the same here in r²SCAN, LAK and HSE06, and η here in r²SCAN", "rows": ["O 90 (InGaZn) 2.47 -4.73 -4.24 -3.94 -4.46 0.91", "In 10 (5 O) 2.57 -107 94 94 102 0.38", "O 92 (InGaZn) 2.98 5.27 6.01 5.54 6.24 0.34", "O 156 (Ga2Zn) 3.11 5.10 5.03 4.61 5.24 0.91", "O 149 (InGaZn) 3.14 4.27 4.05 3.79 4.12 0.07", "Zn 60 (4 O) 3.20 36.7 32.0 32.4 32.6 0.34", "Zn 56 (4 O) 3.43 28.4 27.7 27.8 28.2 0.64", "O 122 (In4) 3.50 2.58 1.37 1.27 1.46 0.51", "O 120 (In2Ga) 3.53 4.59 4.61 4.18 4.87 0.88", "O 154 (In2Zn2) 3.78 -2.21 2.21 1.98 2.25 0.74", "O 127 (InGa2) 3.82 5.24 6.26 5.86 6.45 0.44", "Ga 27 (4 O) 3.82 15.6 14.0 14.1 14.6 0.60", "O 167 (In3Zn) 3.88 4.07 3.59 3.36 3.79 0.55", "Ga 42 (5 O) 3.99 -25.2 -26.9 -27.1 -28.1 0.31"]}, "run_times": ["r²SCAN ground state, with core levels and field gradients, in VASP, 2 runs (168 to 169 atoms): 925 to 1,100 s each on 16 vCPUs (Intel Xeon).", "LAK ground state, with core levels and field gradients, in VASP (169 atoms): 991 s on 16 vCPUs (AMD EPYC).", "HSE06 ground state, with core levels and field gradients, in VASP (169 atoms): 4,005 s on 16 vCPUs (Intel Xeon)."]}